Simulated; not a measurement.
{"formula": "LiCu3TiS4", "space_group": "P-43m", "property": "the band gap in LAK, TASK, mTASK or HLE17, semilocal stand-ins for a hybrid", "method": {"name": "a meta-GGA made for gaps, starting from the crystal as relaxed in r²SCAN", "program": "VASP 6.6.1", "settings": {"functional": "LAK"}, "run_in": "LAK", "in_general": "Each meta-GGA is self-consistent on the ground state's structure and magnetic order, without spin–orbit coupling. Against measured gaps, our mean signed errors for s–p semiconductors and for insulators over 4.5 eV were: TASK +0.1 and −0.5 eV, mTASK +0.4 and +0.5, LAK −0.2 and −2.4, HLE17 −0.3 and −1.7, and r²SCAN −0.6 and −2.5. All were low for oxides with empty d shells, and TASK averaged −0.7 in oxides and fluorides. VASP gives the levels, and our own scripts find the band edges. Any check in GPAW calls Libxc through a wrapper of our own for LAK and HLE17, and makes some of its PAW files afresh."}, "structure": {"cell": {"a": 5.475}, "sites": [["Li", "1a", 0, 0, 0], ["Cu", "3c", 0, 0.5, 0.5], ["Ti", "1b", 0.5, 0.5, 0.5], ["S", "4e", 0.2603, 0.2603, 0.2603]], "relaxed_in": "r²SCAN", "starting_structure": "a calculated one, made by putting other elements into a structure from the Materials Project or the Crystallography Open Database and relaxing it with the learned potential PET-OMat"}, "values": {"band_gap_in_LAK_in_eV": 1.8, "excess_of_the_least_direct_gap_over_the_band_gap_in_LAK_in_eV": 0.38}, "notes_on_the_results": {"notes": ["Band gap in LAK, by VASP, on the structure that r²SCAN gave: 1.80 eV, indirect, from R to X. The least direct gap is 2.18 eV, at a point near k = (0.5, 0.5, 0.3). Here k is in the reciprocal axes of the conventional cell.", "Band gap in r²SCAN itself, by our DFT code in the ground state: 1.72 eV, indirect, from R to X."]}, "run_times": {"this_calculation": ["VASP, LAK ground state and band-edge search (9 atoms, 54 k-points): 3.9 min on 16 vCPUs (AMD EPYC)."]}}